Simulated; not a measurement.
{"formula": "Li3SbSe3", "space_group": "R3c", "property": "Bader charges", "method": {"name": "r²SCAN, with Bader's analysis of the density", "program": "our DFT code", "known_error": "In our tests on over 100 crystals, our DFT code's and VASP's mean charges of an element differed by 0.01 e in the median, and by about 0.3 e at most, in perchlorates, where our DFT code's match a calculation with all the electrons."}, "notes": ["A Bader charge is not an oxidation state: in a salt it's usually smaller, and in an alloy it also counts how the atoms share the space.", "Our own script averages the atoms' charges, and gives any maximum of the density on a bond between two like atoms of a non-metal or metalloid to those atoms.", "The values leave out spin–orbit coupling.", "The remaining notes are on the crystal's structure and ground state.", "The gap in r²SCAN is typically 20 to 30% too narrow, by our tests."], "caution": "The crystal's structure or ground state is in some doubt; see the notes after the results.", "structure": {"cell": {"a": 11.251, "c": 8.812}, "sites": [["Li", "18b", 0.0215, 0.3987, 0], ["Sb", "6a", 0, 0, 0.4504], ["Se", "18b", 0.0955, 0.5486, 0.2481]], "relaxed_in": "r²SCAN", "starting_structure": "a calculated one, made by putting other elements into a structure from the Materials Project or the Crystallography Open Database and relaxing it with the learned potential PET-OMat"}, "values": {"mean_charges_e": {"Li": 0.89, "Sb": 0.91, "Se": -1.19}, "mean_basin_volumes_Å3": {"Li": 4.0, "Sb": 28.4, "Se": 40.2}}, "ground_state": {"method": "r²SCAN", "program": "our DFT code", "energy_above_hull_meV_per_atom": 13, "magnetic_order": "none"}, "notes_on_the_results": {"notes": ["The remaining notes are on the crystal's structure and ground state.", "Another structure of this formula, one built by analogy with a form of Li₃SbS₃, in space group Pna2_1, lies 11 meV per atom below the crystal."]}, "run_times": {"this_property": ["Our DFT code, r²SCAN single point with Bader charges (14 atoms, 175 k-points): 44 s on 4 vCPUs (Intel Xeon)."]}}